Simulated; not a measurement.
{"formula": "CsBBr3", "space_group": "Pnnm", "property": "spin–orbit splittings at the band edges", "method": {"name": "r²SCAN with spin–orbit coupling", "program": "dft", "known_error": "In our tests on 11 semiconductors with no atom heavier than tellurium, r²SCAN's split-off energies were typically 5% under the measured ones (in Carrier and Wei, arXiv:cond-mat/0403409), while its gaps are usually too narrow, and its spin splittings have had only one test against measurement (Sakano et al., arXiv:1205.3005)."}, "notes": ["The bands, and so the gap, were made self-consistent with spin–orbit coupling, with no atom moved.", "The crystal has an inversion, which with time reversal keeps every level twofold, so no band's spins are split.", "Coordinates of k are in the reciprocal axes of the conventional cell.", "The remaining notes are on the crystal's structure and ground state.", "The gap of a halide in r²SCAN+rVV10 is typically 25 to 35% too narrow, by our tests."], "values": {"r²SCAN_gap_without_the_coupling_eV": 4.58, "r²SCAN_gap_with_the_coupling_eV": 4.55, "valence_top_at": "zone-boundary point k = (0.5, 0.5, 0.5)", "conduction_bottom_at": "zone-boundary point k = (0.5, 0.5, 0)", "valence_spin_splitting_meV": 0, "valence_spin_splitting_coefficient_α_eV_Å": 0, "conduction_spin_splitting_meV": 0, "conduction_spin_splitting_coefficient_α_eV_Å": 0}, "structure": {"cell": {"a": 7.752, "b": 10.601, "c": 7.376}, "sites": [["Cs", "4g", 0.0157, 0.2455, 0], ["B", "4g", 0.4091, 0.5448, 0], ["Br", "4g", 0.467, 0.7351, 0], ["Br", "8h", 0.2419, 0.0087, 0.2747]], "relaxed_in": "r²SCAN+rVV10", "starting_structure": "a calculated one from the Alexandria database"}, "ground_state": {"method": "r²SCAN+rVV10", "program": "dft", "energy_above_hull_meV_per_atom": 5, "magnetic_order": "none"}, "notes_on_the_results": {"notes": ["Without the coupling, neither edge is a threefold level that lies clear of the other bands, so no split-off energy is given."]}, "run_times": {"this_property": ["r²SCAN single point, 2 runs (20 atoms): 13 s (3×3×3 k-mesh) and 34 s (72 k-points) on 4 vCPUs (Intel Xeon).", "r²SCAN single point with band energies, 2 runs (20 atoms, 3×3×3 k-mesh): 11 s (bands at 15 k-points) and 12 s (bands at 44 k-points) on 16 vCPUs (Intel Xeon).", "r²SCAN+SOC single point with band energies (20 atoms, 3×3×3 k-mesh, with a search for the band edges over many further k-points): 38 s on 16 vCPUs (Intel Xeon).", "Together these used 19 vCPU-minutes."]}}